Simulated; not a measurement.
{"formula": "Cd3O2S", "space_group": "Cc", "property": "Seebeck coefficient against doping and temperature", "of": {"carriers": "electrons"}, "method": {"name": "Boltzmann equation at a constant relaxation time, on r²SCAN's bands with spin–orbit coupling", "program": "The DFT code and BoltzTraP2 26.3.1", "known_error": "In our tests on 18 doped crystals with gaps under 1 eV in r²SCAN, it missed 76 measured coefficients by 24 μV/K in the median, and nine in ten by under 100."}, "notes": ["BoltzTraP2 interpolated the bands from 220 k-points that symmetry leaves distinct, and misses further points near the edges by about 2 meV.", "The undoped values hang on the gap, and the coefficient above all on the assumption that electrons and holes have the same relaxation time. At 300 K they hold only for a perfect crystal, since a real one's defects can outnumber so few carriers.", "Each mass is that of one parabolic band with as many electrons and the same conductivity or Seebeck coefficient. Those are of the electrons alone, and count the undoped crystal's own among them.", "The values without an axis are for grains of all orientations side by side. In so low a symmetry the axes are the conductivity's principal ones, which are found anew at each doping and temperature.", "While one sign of carrier conducts, the coefficient depends on how the relaxation time changes with energy, and not on its length. The second set of values has scattering in proportion to the density of states, which in doped crystals missed measurements by more, nearly always falling short, and sometimes had the wrong sign.", "The highest power factor is sought among the dopings of 10¹⁷ to 10²¹ per cm³ that give the coefficient the carriers' own sign, and leave the Fermi level within 0.5 eV of the gap.", "Doping only moves the Fermi level in the static crystal's bands, which is crude at 10²¹ per cm³. Phonon drag and polarons are left out, and whether the crystal can be so doped or so heated isn't calculated.", "The remaining notes are on the crystal's structure and ground state.", "The gap of an oxide of Zn, Cd, In or tetravalent Sn in r²SCAN is often half the real one."], "caution": "Some of these results are doubtful; see the notes after them.", "values": {"net_doping_per_cm3": [1e+18, 1e+19, 1e+20, 1e+21], "seebeck_coefficient_microvolt_per_K": {"300 K": [-198, -69, -24, null], "600 K": [-275, -130, -47, null], "900 K": [-204, -171, -70, null]}, "seebeck_coefficient_with_scattering_by_density_of_states_microvolt_per_K": {"300 K": [-141, -28, -4, null], "600 K": [-215, -67, -8, null], "900 K": [-175, -102, -15, null]}, "seebeck_coefficient_by_axis_microvolt_per_K": {"best conducting": {"300 K": [-197, -67, -23, null], "600 K": [-268, -128, -47, null], "900 K": [-185, -167, -70, null]}, "second": {"300 K": [-199, -69, -24, null], "600 K": [-277, -130, -48, null], "900 K": [-210, -171, -71, null]}, "third": {"300 K": [-200, -70, -24, null], "600 K": [-280, -131, -47, null], "900 K": [-220, -174, -70, null]}}, "conductivity_over_relaxation_time_1e18_per_ohm_m_s": {"300 K": [0.26, 2.1, 12, null], "600 K": [0.25, 1.9, 12, null], "900 K": [0.73, 1.9, 12, null]}, "conductivity_over_relaxation_time_by_axis_1e18_per_ohm_m_s": {"best conducting": {"300 K": [0.28, 2.2, 12, null], "600 K": [0.27, 2.0, 12, null], "900 K": [0.8, 2.0, 12, null]}, "second": {"300 K": [0.25, 2.0, 12, null], "600 K": [0.24, 1.8, 12, null], "900 K": [0.71, 1.8, 11, null]}, "third": {"300 K": [0.24, 2.0, 12, null], "600 K": [0.24, 1.8, 12, null], "900 K": [0.69, 1.8, 11, null]}}, "undoped_seebeck_coefficient_microvolt_per_K": {"300 K": -565, "600 K": -291, "900 K": -200}, "undoped_seebeck_coefficient_with_scattering_by_density_of_states_microvolt_per_K": {"300 K": -663, "600 K": -301, "900 K": -186}, "undoped_seebeck_coefficient_by_axis_microvolt_per_K": {"best conducting": {"300 K": -435, "600 K": -248, "900 K": -174}, "second": {"300 K": -649, "600 K": -312, "900 K": -209}, "third": {"300 K": -651, "600 K": -322, "900 K": -220}}, "undoped_conductivity_over_relaxation_time_1e18_per_ohm_m_s": {"300 K": 0.00053, "600 K": 0.095, "900 K": 0.65}, "undoped_conductivity_over_relaxation_time_by_axis_1e18_per_ohm_m_s": {"best conducting": {"300 K": 0.00064, "600 K": 0.11, "900 K": 0.71}, "second": {"300 K": 0.00049, "600 K": 0.09, "900 K": 0.63}, "third": {"300 K": 0.00048, "600 K": 0.088, "900 K": 0.61}}, "undoped_carriers_of_each_sign_per_cm3": {"300 K": 1800000000000000.0, "600 K": 3.9e+17, "900 K": 3.2e+18}, "fermi_level_above_the_conduction_band_bottom_eV": {"300 K": [0.02, 0.15, 0.49, null], "600 K": [-0.03, 0.13, 0.48, null], "900 K": [-0.01, 0.1, 0.46, null]}, "conductivity_mass_in_electron_masses": {"300 K": [0.11, 0.14, 0.24, null], "600 K": [0.13, 0.15, 0.24, null], "900 K": [0.15, 0.16, 0.24, null]}, "seebeck_mass_in_electron_masses": {"300 K": [0.095, 0.11, 0.17, null], "600 K": [0.1, 0.12, 0.17, null], "900 K": [0.12, 0.13, 0.17, null]}, "highest_power_factor_over_relaxation_time_1e10_W_per_m_K2_s": {"300 K": 1.1, "600 K": 3.2, "900 K": 6.1}, "doping_at_that_power_factor_per_cm3": {"300 K": 3e+18, "600 K": 1e+19, "900 K": 3e+19}, "seebeck_coefficient_at_that_power_factor_microvolt_per_K": {"300 K": -135, "600 K": -126, "900 K": -114}, "gap_of_these_bands_eV": 0.42}, "structure": {"cell": {"a": 6.493, "b": 11.371, "c": 6.449, "beta": 108.76}, "sites": [["Cd", "4a", 0, 0.0804, 0], ["Cd", "4a", 0.0561, 0.2263, 0.5059], ["Cd", "4a", 0.0568, 0.3956, 0.0427], ["O", "4a", 0.4116, 0.2587, 0.6427], ["O", "4a", 0.4101, 0.4185, 0.1387], ["S", "4a", 0.4112, 0.0903, 0.1324]], "relaxed_in": "r²SCAN", "starting_structure": "a calculated one from the Alexandria database"}, "ground_state": {"method": "r²SCAN", "program": "dft", "energy_above_hull_meV_per_atom": 88, "magnetic_order": "none"}, "notes_on_the_results": {"notes": ["The undoped crystal's own electrons and holes change the coefficient by 10 μV/K or more up to 10¹⁸ per cm³ at 600 K and up to 10¹⁸ at 900 K, and the second set's often at heavier doping and lower temperature too. Those values hang on the gap, and on giving electrons and holes the same relaxation time. r²SCAN usually makes a gap too narrow. HSE06 gives these bands a gap of 1.14 eV.", "The bands have a gap of 0.42 eV, against a gap of 0.42 eV without spin–orbit coupling.", "Within 0.3 eV of their bottom, the conduction bands have minima at Γ (one valley).", "A null Seebeck coefficient at one doping is where the Fermi level would lie over 0.5 eV beyond the gap, which wasn't calculated."]}, "run_times": {"this_property": ["r²SCAN+SOC single point with band energies, 4 runs (12 atoms, 100 k-points): from 31 s (bands at 36 k-points) to 62 s (bands at 112 k-points) on 16 vCPUs (AMD EPYC), summing to 2.7 min.", "BoltzTraP2, band interpolation and Boltzmann transport (12 atoms, 16 bands, 220 irreducible k-points): 20 s on 4 vCPUs (Intel Xeon).", "BoltzTraP2, band interpolation and search for valleys (12 atoms, 16 bands, 220 irreducible k-points): 15 s on 4 vCPUs (Intel Xeon).", "Together these used 46 vCPU-minutes."]}}